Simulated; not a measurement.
{"formula": "Co2N", "space_group": "Pbcn", "property": "magnetocrystalline anisotropy and orbital moments", "method": {"name": "r²SCAN with spin–orbit coupling, in the projected form, by second variation, summed by tetrahedra, without the spins' canting", "program": "dft", "known_error": "On 20 ferromagnetic metals in our tests, given their measured structures and orders, it had the measured easy direction for 16 and the anisotropy constant within a factor of two for 10, but another order can reverse its sign. r²SCAN has no unique form for spins that can tilt. On 60 random magnets with small cells, in the DFT code but with smearing, older PAW data and coarser k-meshes, the spin–orbit part in its multicollinear form, which we trust less, differed from the projected form's by a median of 21%, and had the other sign for 6."}, "notes": ["The anisotropy is for 0 K, and includes the dipolar energy. We haven't tested the orbital moments against measurements.", "The remaining notes are on the crystal's structure and ground state.", "r²SCAN can give a metal moments that are too large, or that the real one lacks, and can choose the wrong order.", "r²SCAN puts the magnetic metals Cr, Fe and Co too low in energy beside many of their compounds, so this crystal's energy above the hull may be too high."], "caution": "The crystal's structure or ground state is in some doubt; see the notes after the results.", "values": {"anisotropy_constant_MJ_per_m3": 0.54, "anisotropy_energy_meV_per_magnetic_atom": 0.046, "easy_axis": "a", "hard_axis": "b", "direction_is_clear_of_the_k_point_error": true, "orbital_moments_μB": {"spins along a": {"Co": 0.038}, "spins along c": {"Co": 0.031}}}, "structure": {"cell": {"a": 4.224, "b": 5.346, "c": 4.86}, "sites": [["Co", "8d", 0.2449, 0.1173, 0.0815], ["N", "4c", 0, 0.8589, 0.25]], "relaxed_in": "r²SCAN", "starting_structure": "a guess, made by putting other elements into another crystal's structure, and relaxing or resizing it with learned potentials"}, "ground_state": {"method": "r²SCAN", "program": "dft", "energy_above_hull_meV_per_atom": 204, "magnetic_order": "antiferromagnetic"}, "notes_on_the_results": {"notes": ["In the calculated order, spins are parallel out to 2.62 Å, and opposed in all of the Co–Co pairs at 2.64 Å and in none at 2.67 Å. The real crystal's pattern can be another.", "Spin–orbit coupling is added to the collinear state by second variation. In r²SCAN the spin moments within atomic spheres are Co ±1.14 μB.", "The easiest direction is a. Spins along c cost 0.046 meV per magnetic atom more, and along b, the hardest, 0.072. The barrier between the first two is K = 0.54 MJ/m³, to within about 0.06 from the k-points and how they are summed.", "In meV per magnetic atom, the energy along c less that along a is made of +0.0320 from spin–orbit coupling in second variation with smearing, −0.0100 from removing the smearing and +0.0239 from the dipolar fields between the atoms (without a sample's shape). Half the change in each element's spin–orbit energy is Co +0.0299, N −0.0017. That splits what two elements cause together equally between them, and would add up to the first part if second order were exact.", "Orbital moments are means over a site's atoms, projected on orthogonalised (Löwdin) atomic orbitals, in second variation, and positive where parallel to the atom's spin.", "The dipolar part is summed over the spin density of the run without spin–orbit coupling. It leaves out each atom's field on itself, taking an atom to be all the points that lie nearest to it. With touching spheres as the atoms, it would be +0.0230 meV per magnetic atom, in place of +0.0239.", "In its projected form, r²SCAN sees the spin density only along the direction that is being tested, so a tilt of the spins away from that direction has no exchange field. Symmetry lets the spins cant when they lie along some of these directions. The projected form leaves out the energy of that canting, which can exceed the whole anisotropy, and reverse its sign.", "The finest k-mesh has 3,600 points. The directions' energies are summed on it by tetrahedra, which have no smearing but converge more slowly with the k-mesh. The density, the spin and orbital moments and the elements' shares have a Gaussian smearing of 0.1 eV. The PAW data and the cutoff, of 561 eV, are the defaults of the DFT code.", "The remaining notes are on the crystal's structure and ground state.", "Another structure of this formula, a measured one (COD 1528414) in space group Pnnm, lies 7 meV per atom below the crystal."]}, "run_times": {"this_property": ["r²SCAN single point (12 atoms, 450 k-points, spin-polarised): 70 s on 8 vCPUs (Intel Xeon).", "NumPy and SciPy, dipolar sum over the spin density: 9 s on 8 vCPUs (Intel Xeon).", "r²SCAN single point with force-theorem magnetic anisotropy, continued from the converged state (12 atoms, 450 k-points, 3,600-point k-mesh for the non-self-consistent bands, spin-polarised): 15 min on 8 vCPUs (Intel Xeon).", "Together these used 2.2 vCPU-hours."]}}